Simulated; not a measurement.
{"formula": "In2Ti2O7", "space_group": "C2/m", "property": "point defect", "of": {"defect": "Nb on Ti's site"}, "method": {"name": "HSE06 supercell at one k-point, with the atoms held where r²SCAN left them after a search in PBEsol, and corrected for its size", "program": "VASP 6.6.1, with our DFT code for the band gap and the permittivities, and pydefect 0.10.1 for the correction"}, "notes": ["Charges from +1 to −1 were calculated, in a supercell of 66 atoms whose images lie 10.4 Å apart. There, at one mean-value k-point, away from Γ, VASP relaxed eleven defect structures with PBEsol, and then, with r²SCAN, the best at each charge that the defect held. A relaxation stops, often at its first step in the second functional, once it is predicted to gain under 4 meV more in the first or 8 meV in the second, and that gain is counted. One that runs out of steps may have up to 50 meV left. The size correction (after Kumagai and Oba) uses a static permittivity of 10.6 to 18.1 by axis.", "Only the nearest neighbours are listed, so longer bonds may be left out.", "In such a compound of Ti, HSE06's gap may be too wide as well as too narrow, and the levels' depths err with it.", "The remaining notes are on the crystal's structure and ground state.", "In a wide-gap oxide of Ti, V, Nb, Ta, Mo or W, the gap in r²SCAN is typically 0 to 15% below the measured edge of absorption, by our tests."], "caution": "Some of these results are doubtful; see the notes after them.", "values": {"host_band_gap_eV": 4.86, "stable_charges": [1, 0], "further_charges_may_be_stable": true, "transition_levels": [{"charges": "+1/0", "above_valence_band_eV": 4.25, "below_conduction_band_eV": 0.61}]}, "structure": {"cell": {"a": 6.493, "b": 9.064, "c": 5.208, "beta": 100.72}, "sites": [["In", "4g", 0, 0.3117, 0], ["Ti", "4i", 0.2501, 0, 0.3994], ["O", "2c", 0, 0, 0.5], ["O", "4i", 0.429, 0, 0.7271], ["O", "8j", 0.2322, 0.1699, 0.2062]], "relaxed_in": "r²SCAN", "starting_structure": "a calculated one, made by putting other elements into a structure from the Materials Project or the Crystallography Open Database and relaxing it with the learned potential PET-OMat"}, "ground_state": {"method": "r²SCAN", "program": "our DFT code", "energy_above_hull_meV_per_atom": 33, "magnetic_order": "none"}, "notes_on_the_results": {"notes": ["VASP then ran HSE06 on three of the defect's structures and on the perfect cell, with the atoms held. Those are the states that were stable in r²SCAN or might become so, with any other spin that lay lowest in PBEsol but that neither of the two could hold, and the hybrid hasn't tested any other charge. The valence-band top is the perfect cell's highest level, moved by r²SCAN's step from its k-point to the true top, and the gap of 4.9 eV is HSE06's by our DFT code.", "As the Fermi level rises through the gap, the defect's charge goes from +1 to 0. (+1/0) lies 4.25 eV above the valence-band top and 0.61 eV below the conduction-band bottom. No negative state was found to be stable in the gap (but no starting structure put a second electron into the first one's distortion).", "Counting from the valence-band top, the study from r²SCAN's energies, in the same gap, has (+1/0) at 3.99 eV. That study's energy at a charge of 0 isn't plain r²SCAN's, whose self-interaction tends to spread a carrier. The trapped electron's energy is taken from its orbital, as calculated in the same structure without that carrier.", "At a charge of +1, it has 4 O at 1.84 to 1.91 Å, where Ti had 4 O at 1.80 to 1.88 Å. At a charge of 0, with one unpaired electron and 64% of the atoms' spin on one Nb, it has 5 O at 1.89 to 2.29 Å, where Ti had 5 O at 1.80 to 2.30 Å.", "With self-interaction taken out, the study in r²SCAN traps an electron 0.87 eV from the conduction-band bottom, at a charge of 0. Methods can differ by half an eV or more on such a carrier, even on one structure.", "Where Nb has a partly filled d or f shell, its levels are less sure, since its structures and spins come from semilocal functionals, and a hybrid too can misplace such a shell. At a charge of −1 the extra electrons spread widely from each of the search's usual starting structures that settled in PBEsol, whose conduction band lies too low. So four distorted starting structures were relaxed again at a k-point where that band lies 0.09 eV higher. None gave a settled structure with those electrons localised in the gap. A DX centre isn't ruled out."], "on_the_method": {"known_error": "Twenty donors' levels were 0.13 eV from measured ones on average, but the eight deeper than 0.1 eV were 0.3 off and the worst 1.2."}}, "run_times": {"this_property": ["Our DFT code, r²SCAN single point (11 atoms, 64 k-points): 7 s on 4 vCPUs (AMD EPYC).", "Our DFT code, HSE06 single point with band energies (11 atoms, 36 k-points, bands at 5 k-points): 35 s on 16 vCPUs (AMD EPYC).", "Our DFT code, r²SCAN single point with band energies (11 atoms, 144 k-points, bands at 4 k-points): 9 s on 4 vCPUs (AMD EPYC).", "Our DFT code, r²SCAN DFPT Γ-point phonons, permittivity and Born charges with their ground state (11 atoms, 64 k-points, further k-points of its own for the field's response): 20 s on 16 vCPUs (AMD EPYC).", "pydefect, finite-size charge corrections, 18 runs: 2 to 3 s each on 4 vCPUs, summing to 39 s.", "Its runs, timed or not, include those on the perfect crystal, and the semilocal search for the defect's structures."]}}